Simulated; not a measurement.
{"formula": "LiTlPbF4", "space_group": "P2_1/m", "property": "relaxed structure and formation energy", "method": {"name": "r²SCAN", "program": "dft", "known_error": "On oxides and halides in our tests, it missed measured formation enthalpies by 0.07 eV per atom and volumes by 1% on average. Its competing phases and elements may have used any of our builds. Put on one zero, their energies agreed within 0.13 meV per atom in nine of ten, but about one magnetic run in fifty ended in another state."}, "notes": ["The values with spin–orbit coupling rest on a further run, with no atom moved. All the others leave it out. In our tests on four compounds of Pb, formation energies lay 0.12 eV per atom below measured enthalpies on average without the coupling, and 0.03 below with it.", "The hull is built from a list of measured and predicted phases of these elements, in the same method. Most of those were relaxed by a learned potential and then loosely by DFT, which in a few left the potential's cell as it was.", "Without spin–orbit coupling, which lowers free atoms of Tl, Pb, Bi and Po, the cohesive energy is too high.", "A label such as F1 counts that element's sites, in the structure's order.", "The formation energy is relative to bcc Li, hcp Tl, fcc Pb and F₂ molecules.", "Our list of phases has no other structure of this formula, so none was compared.", "Without spin–orbit coupling, the gap in r²SCAN of a halide of Tl or Pb is typically about 10% too narrow.", "With spin–orbit coupling a gap in r²SCAN is usually too narrow, so it needn't be nearer the real one than the gap without."], "values": {"formation_energy_eV_per_atom": -2.477, "energy_above_hull_meV_per_atom": 63, "cohesive_energy_eV_per_atom": 3.9, "band_gap_eV": 4.65, "gap_is_direct": false, "least_direct_gap_eV": 4.77, "density_g_per_cm3": 6.85, "volume_Å3_per_atom": 17.12, "magnetic_order": "none", "formation_energy_with_spin_orbit_eV_per_atom": -2.397, "band_gap_with_spin_orbit_eV": 4.38, "least_direct_gap_with_spin_orbit_eV": 4.48, "dimensions_of_bonding": 3, "is_polar": false, "nearest_neighbours_Å": {"Li–F": 1.82, "Pb–F": 2.39, "Tl–F": 2.61}, "neighbours": {"Li": "4 F (1 at 1.82, 2 at 1.86 and 1 at 1.91 Å) [LiF₄, with angles of 96, 98 and 130°]", "Tl": "6 F at 2.61 to 3.06 Å [2 more F at 3.38 Å]", "Pb": "6 F at 2.39 to 2.60 Å [distorted PbF₆ trigonal prism; 2 more F at 2.96 Å]", "F1": "1 Li at 1.91 Å, 1 Pb at 2.53 Å and 1 Tl at 2.66 Å", "F2": "1 Li at 1.82 Å, 1 Pb at 2.39 Å and 3 Tl (1 at 2.84 and 2 at 3.06 Å)", "F3": "1 Li at 1.86 Å, 2 Pb at 2.45 and 2.60 Å and 1 Tl at 2.61 Å"}, "shortest_distances_of_other_pairs_Å": {"Li–Pb": 3.08, "Tl–Tl": 3.49, "Li–Tl": 3.61, "Pb–Pb": 3.82, "Tl–Pb": 3.87}, "lowest_mixture_of_other_formulas": [{"formula": "PbF2", "space_group": "Fm-3m", "share_of_atoms": 0.429, "formation_energy_eV_per_atom": -2.557, "structure_is_from": "the Materials Project"}, {"formula": "LiF", "space_group": "Fm-3m", "share_of_atoms": 0.286, "formation_energy_eV_per_atom": -3.171, "structure_is_from": "the Materials Project"}, {"formula": "TlF", "space_group": "Pbcm", "share_of_atoms": 0.286, "formation_energy_eV_per_atom": -1.882, "structure_is_from": "the Materials Project"}], "energy_above_that_mixture_meV_per_atom": 63}, "structure": {"cell": {"a": 5.622, "b": 5.773, "c": 7.705, "beta": 106.64}, "sites": [["Li", "2e", 0.1438, 0.25, 0.271], ["Tl", "2e", 0.377, 0.25, 0.8809], ["Pb", "2e", 0.7051, 0.25, 0.466], ["F", "2e", 0.1718, 0.25, 0.5242], ["F", "2e", 0.8066, 0.25, 0.1848], ["F", "4f", 0.3695, 0.0108, 0.2791]], "relaxed_in": "r²SCAN", "before_relaxation": {"source": "a calculated one from the Alexandria database", "space_group": "P2_1/m", "cell": {"a": 5.786, "b": 5.947, "c": 7.916, "beta": 106.47}, "sites": [["Li", "2e", 0.1407, 0.25, 0.2837], ["Tl", "2e", 0.3987, 0.25, 0.8754], ["Pb", "2e", 0.7046, 0.25, 0.4648], ["F", "2e", 0.1535, 0.25, 0.5341], ["F", "2e", 0.8066, 0.25, 0.1887], ["F", "4f", 0.3616, 0.0103, 0.2908]]}}, "notes_on_the_results": {"notes": ["DFT reaches this structure both by itself and after a learned potential has taken the relaxation's first steps. No distortion of lower symmetry was looked for, except any that an order of spins or orbitals brings, so the crystal may be unstable against one.", "Through its 4 F, Li shares edges with 2 Pb, and corners with 6 Tl and 2 Pb. Through its 6 F, Tl shares edges with 2 Tl and 3 Pb, and corners with 6 Li, 2 Tl (Tl–F–Tl 141°) and 2 Pb. Through its 6 F, Pb shares edges with 2 Li, 3 Tl and 2 Pb, and corners with 2 Li and 2 Tl.", "No moments survive from a start with parallel spins.", "The band gap is indirect, from a point near k = (0.01, 0.47, 0.01) to a point near k = (0.44, 0.3, −0.53). The least direct gap lies at a point near k = (0.43, 0.34, −0.49). Here k is in the reciprocal axes of the conventional cell."]}, "run_times": {"relaxation_and_ground_state": ["The learned potential PET-MAD, first guess at the structure, which DFT may not use (14 atoms): 13 s on 4 vCPUs (AMD EPYC).", "r²SCAN single point, 3 runs (14 atoms): from 7 s (24 k-points) to 14 s (40 k-points, spin-polarised) on 4 vCPUs (Intel Xeon), summing to 34 s.", "r²SCAN relaxation, 2 runs (14 atoms): 15 s (40 k-points, 10 steps) and 18 s (160 k-points, 2 steps) on 16 vCPUs (Intel Xeon).", "r²SCAN relaxation, 2 runs (14 atoms, 24 k-points): 10 s (4 steps) and 17 s (7 steps) on 4 vCPUs (Intel Xeon).", "r²SCAN single point with band energies (14 atoms, 40 k-points, bands at 99 k-points): 12 s on 16 vCPUs (Intel Xeon).", "r²SCAN single point with band energies, 5 runs (14 atoms, 40 k-points): from 9 s (bands at 10 k-points) to 18 s (bands at 54 k-points) on 4 vCPUs (Intel Xeon), summing to 58 s.", "r²SCAN+SOC single point with band energies, 2 runs (14 atoms, 24 k-points): 9 s (bands at 16 k-points) and 11 s (with a search for the band edges over many further k-points) on 16 vCPUs (Intel Xeon).", "Together these used 26 vCPU-minutes."]}}